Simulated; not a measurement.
{"formula": "BeGeP2", "space_group": "I-42d", "property": "band gap", "method": {"name": "HSE06, without phonons or spin–orbit coupling, but for the values that name the coupling", "program": "dft", "known_error": "In our tests on 150 semiconductors to which it gave 1 to 4 eV, HSE06 missed the measured gap by 0.3 eV on average, and was up to about 1 eV too narrow in ionic ones."}, "notes": ["HSE06's band edges were sought on its k-mesh, at points where the ground state's bands lie at or near their edges, and where its own levels pointed to a narrower gap. So a place that symmetry doesn't fix is usually taken from those bands, and is only rough.", "Coordinates of k are in the reciprocal axes of the conventional cell."], "values": {"band_gap_eV": 1.61, "gap_type": "indirect", "valence_top_at": "Γ", "conduction_bottom_at": "near k = (0, 0, 0.9)", "least_direct_gap_eV": 1.92, "least_direct_gap_at": "Γ", "band_gap_with_spin_orbit_eV": 1.58}, "structure": {"cell": {"a": 5.185, "c": 10.398}, "sites": [["Be", "4a", 0, 0, 0], ["Ge", "4b", 0, 0, 0.5], ["P", "8d", 0.2245, 0.25, 0.125]], "relaxed_in": "r²SCAN", "starting_structure": "a calculated one from the Materials Project"}, "ground_state": {"method": "r²SCAN", "program": "dft", "energy_above_hull_meV_per_atom": 0, "band_gap_eV": 1.14, "magnetic_order": "none"}, "notes_on_the_results": {"notes": ["The gap with spin–orbit coupling is HSE06's, less the 0.03 eV that the coupling takes from the gap in r²SCAN on this structure."]}, "run_times": {"this_property": ["HSE06 single point with band energies (8 atoms, 147 k-points, bands at 1 k-point): 21 s on 16 vCPUs (AMD EPYC).", "r²SCAN+SOC single point with band energies (8 atoms, 75 k-points, with a search for the band edges): 17 s on 16 vCPUs (AMD EPYC).", "Together these used 10 vCPU-minutes.", "Of these, the runs added for a study of the band edges with spin–orbit coupling used 4.5 vCPU-minutes."]}}